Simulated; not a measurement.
{"formula": "CsBe2GaF8", "space_group": "R-3m", "property": "band gap", "method": {"name": "HSE06, without phonons or spin–orbit coupling, but for the values that name the coupling", "program": "dft"}, "notes": ["Coordinates of k are in the reciprocal axes of the conventional cell."], "structure": {"cell": {"a": 5.16, "c": 24.427}, "sites": [["Cs", "3a", 0, 0, 0], ["Be", "6c", 0, 0, 0.2353], ["Ga", "3b", 0, 0, 0.5], ["F", "6c", 0, 0, 0.2959], ["F", "18h", 0.1637, 0.8363, 0.2121]], "relaxed_in": "r²SCAN", "starting_structure": "a calculated one from the Alexandria database"}, "values": {"band_gap_eV": 8.38, "gap_type": "indirect", "valence_top_at": "zone-boundary point k = (0, 0, 1.5)", "conduction_bottom_at": "Γ", "least_direct_gap_eV": 8.51, "least_direct_gap_at": "Γ", "band_gap_with_spin_orbit_eV": 8.33}, "ground_state": {"method": "r²SCAN", "program": "dft", "energy_above_hull_meV_per_atom": 25, "band_gap_eV": 6.97, "magnetic_order": "none"}, "notes_on_the_results": {"notes": ["The gap with spin–orbit coupling is HSE06's, less the 0.05 eV that the coupling takes from the gap in r²SCAN on this structure."], "on_the_method": {"known_error": "In our tests on 19 halides to which it gave over 6 eV, HSE06 was 2 eV narrower than the measured gap on average."}}, "run_times": {"this_property": ["HSE06 single point (12 atoms, 32 k-points): 10 s on 16 vCPUs (Intel Xeon).", "r²SCAN+SOC single point with band energies (12 atoms, 49 k-points, with a search for the band edges over many further k-points): 11 s on 16 vCPUs (Intel Xeon).", "Together these used 5.6 vCPU-minutes.", "Of these, the runs added for a study of the band edges with spin–orbit coupling (methods run: r²SCAN+SOC) used 2.9 vCPU-minutes.", "A calculation may also rest on runs that weren't added for it."]}}